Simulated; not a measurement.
{"formula": "Ba3Sr2Ca4Mg3Si6O24", "space_group": "P3", "property": "refractive index and optical absorption", "method": {"name": "r²SCAN by independent particles, moved to HSE06's gap, without excitons, local fields, phonons or spin–orbit coupling", "program": "dft", "known_error": "In our tests on 54 crystals with direct gaps over 1.2 eV, it missed the refractive index measured below the gap by 3% on average, while Abbe numbers were about a quarter too high, and absorption near the edge was often only half the measured."}, "notes": ["The onsets share the error of HSE06's gap. In our tests on 19 crystals other than halides to which it gave over 6 eV, HSE06 missed the measured gap, mostly an edge of absorption, by 0.65 eV on average, and was usually too narrow.", "The remaining notes are on the crystal's structure and ground state.", "The gap in r²SCAN is typically 20 to 30% too narrow, by our tests."], "structure": {"cell": {"a": 5.449, "c": 20.647}, "sites": [["Ba", "1a", 0, 0, 0], ["Ba", "1a", 0, 0, 0.3302], ["Ba", "1a", 0, 0, 0.6644], ["Sr", "1b", "1/3", "2/3", 0.5495], ["Sr", "1b", "1/3", "2/3", 0.8856], ["Ca", "1b", "1/3", "2/3", 0.2184], ["Ca", "1c", "2/3", "1/3", 0.1121], ["Ca", "1c", "2/3", "1/3", 0.4425], ["Ca", "1c", "2/3", "1/3", 0.7766], ["Mg", "1a", 0, 0, 0.1661], ["Mg", "1a", 0, 0, 0.4961], ["Mg", "1a", 0, 0, 0.8317], ["Si", "1b", "1/3", "2/3", 0.0773], ["Si", "1b", "1/3", "2/3", 0.4047], ["Si", "1b", "1/3", "2/3", 0.741], ["Si", "1c", "2/3", "1/3", 0.2556], ["Si", "1c", "2/3", "1/3", 0.5881], ["Si", "1c", "2/3", "1/3", 0.9234], ["O", "1b", "1/3", "2/3", 0], ["O", "1b", "1/3", "2/3", 0.3272], ["O", "1b", "1/3", "2/3", 0.6637], ["O", "1c", "2/3", "1/3", 0.0013], ["O", "1c", "2/3", "1/3", 0.3335], ["O", "1c", "2/3", "1/3", 0.666], ["O", "3d", 0.1147, 0.3549, 0.1088], ["O", "3d", 0.1204, 0.3531, 0.7726], ["O", "3d", 0.123, 0.3534, 0.4369], ["O", "3d", 0.3502, 0.1978, 0.5558], ["O", "3d", 0.3499, 0.1989, 0.8913], ["O", "3d", 0.3551, 0.2391, 0.2238]], "relaxed_in": "r²SCAN", "starting_structure": "a calculated one from the Materials Project"}, "values": {"refractive_index_at_long_wavelengths": 1.74, "electronic_permittivity": 3.04, "refractive_index_at_589_nm": 1.76, "refractive_index_at_589_nm_by_polarisation": {"across c": 1.75, "along c": 1.78}, "birefringence_at_long_wavelengths": 0.031, "birefringence_at_589_nm": 0.032, "abbe_number": 61, "onset_of_direct_absorption_at_1_per_μm_eV": 7.03, "onset_above_band_gap_eV": 0.23, "onset_of_direct_absorption_at_10_per_μm_eV": 7.62, "direct_absorption_at_589_nm_per_μm": 0, "efficiency_of_an_ideal_solar_cell_0.5_μm_thick_by_direct_absorption_percent": 0.0}, "ground_state": {"method": "r²SCAN", "program": "dft", "energy_above_hull_meV_per_atom": 5, "magnetic_order": "none"}, "notes_on_the_results": {"notes": ["Every transition is moved up by 0.92 eV, which makes the least direct gap 6.88 eV, as in HSE06. The band gap in HSE06 is 6.80 eV, and without phonons nothing is absorbed between the two. The calculated cell is nearly 3 copies of a smaller one, whose bands it folds together, so the least direct gap here may be an indirect gap of that smaller cell.", "The transition across r²SCAN's least direct gap, at Γ in this cell's folded zone, is weak: its Kane energy 2|p|²/m is 0.28 eV, as a mean over polarisations (0.42 across c and 0.00 along c). That is summed over the 2 transitions within about 0.03 eV of the lowest. The first transition at that point whose mean Kane energy is 1 eV or more lies 0.10 eV higher.", "Some polarisation reaches 1 per μm at 7.00 eV, and at 7.42 eV all of them do, a spread of 0.42 eV. By axis, it is first reached at 7.00 eV across c and 7.42 eV along c.", "Up to 14 eV, the mean ε₂, smoothed by 0.1 eV, has a peak of 4.5 at 9.4 eV."]}, "run_times": {"this_property": ["HSE06 single point with band energies (42 atoms, 16 k-points, bands at 3 k-points): 76 s on 16 vCPUs (AMD EPYC).", "r²SCAN single point with independent-particle optics (42 atoms, 36 k-points, 314 bands, k·p interpolation between the k-points): 50 s on 16 vCPUs (AMD EPYC).", "r²SCAN single point with independent-particle optics (42 atoms, 36 k-points, 1 k-point for the optics, 127 empty bands): 23 s on 16 vCPUs (AMD EPYC).", "Together these used 40 vCPU-minutes."]}}